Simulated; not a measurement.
{"formula": "NdFe4Sb12", "space_group": "Im-3", "property": "surface energy and work function", "of": {"face": "(1 1 1)", "terminations": ["NdSb3 (out of NdSb6), with 3 Sb at 0.91 Å beneath it as cut", "3 Sb (out of NdSb6), with 3 Sb at 0.90 Å, 4 Fe at 1.30 Å, 3 Sb at 1.70 Å, NdSb6 at 2.63 Å and 3 Sb at 3.55 Å beneath it as cut"]}, "method": {"name": "r²SCAN on a slab", "program": "our DFT code", "known_error": "In our r²SCAN tests on four faces of Fe and Ni, work functions were 0.25 to 1.0 eV too low, and Fe's mean surface energy matched measurement; other magnets' are untested."}, "notes": ["The slab was started in the crystal's magnetic order, and no other was tried at the face.", "The surface stress is rough: in our test on one face of a metal, it went from 0.8 to 1.9 N/m with the mesh and the thickness.", "The moments are sizes, for each element's outermost atoms, however deep those lie. Each is within a sphere whose radius is about 0.4 of its atom's shortest bond, so a change in that bond at the face changes the value by that alone.", "The cut shares one plane's atoms unevenly between the two sides, and a face that ends in a whole plane can have very different values.", "The cut breaks 8.2 Fe–Sb (2.56 Å), 4.1 Nd–Sb (3.41 Å) and 4.1 Sb–Sb (3.02 Å) bonds per nm², for the two new faces together.", "The slab's two sides differ, so its energy and stress are their means, and any pair of numbers is in the order of the terminations.", "The slab is bare and stoichiometric. A learned potential (PET-OMat) chose its cut and starting positions, from which r²SCAN relaxed it, with its middle held. A reconstruction may have been missed, and no other thickness was tried.", "The values leave out spin–orbit coupling.", "The remaining notes are on the crystal's structure and ground state.", "Nd is calculated as trivalent, with its 4f electrons held in the core, so their moment and levels are left out. Its PAW file is pslibrary's, regenerated with an added f projector that was set by agreement with VASP.", "r²SCAN puts the magnetic metals Cr, Fe and Co too low in energy beside many of their compounds, so one that has been made can seem unstable, most of all where that element is among its competing phases.", "r²SCAN can give a metal moments that are too large, or that the real one lacks, and can choose the wrong order."], "caution": "Some of these results are doubtful; see the notes after them.", "values": {"mean_surface_energy_J_per_m2": 0.84, "work_function_eV": [4.29, 4.61], "mean_tensile_surface_stress_averaged_over_directions_N_per_m": 0.2, "outer_atoms_move_out_from_slab_middle_A": [{"Nd": -0.5, "Sb": 0.07}, {"Sb": 0.05}], "moment_within_spheres_of_topmost_atoms_μB": [{"Fe": {"least": 2.49, "greatest": 3.07}}, {"Fe": {"least": 2.52, "greatest": 3.14}}], "their_moment_within_spheres_in_the_crystal_μB": [{"Fe": 1.24}, {"Fe": 1.24}]}, "structure": {"cell": {"a": 9.175}, "sites": [["Nd", "2a", 0, 0, 0], ["Fe", "8c", 0.25, 0.25, 0.25], ["Sb", "24g", 0, 0.1606, 0.3354]], "relaxed_in": "r²SCAN", "starting_structure": "a calculated one from the Materials Project", "slab": {"atoms": 68, "thickness_A": 10.6, "surface_cell": {"a": 12.98, "b": 12.98, "gamma": 60.0}}}, "ground_state": {"method": "r²SCAN", "program": "our DFT code", "energy_above_hull_meV_per_atom": 63, "magnetic_order_without_4f_moments": "antiferromagnetic"}, "notes_on_the_results": {"notes": ["Those differ slightly, which adds to the error of any difference between the runs, and can by itself fail a check.", "Another cut of this face gives 0.87 J/m², as the mean of its two sides."]}, "run_times": {"this_property": ["The learned potential PET-OMat, first guess at the structure, which DFT may not use (34 atoms): 7 s on 4 vCPUs (AMD EPYC).", "The learned potential PET-OMat, screening and relaxations of candidate slabs, 3 runs (at most 96 atoms): from 1.7 min (1 face) to 2.6 min (3 faces) on 16 vCPUs (AMD EPYC), summing to 6.7 min.", "Our DFT code, r²SCAN relaxation in a fixed cell, 6 runs (68 atoms, spin-polarised, cell with vacuum): from 6.5 min (12 k-points, 7 steps) to 38 min (9 k-points, 23 steps) on 16 vCPUs, summing to 1.7 h.", "Our DFT code, r²SCAN single point, 8 runs (spin-polarised): from 4.1 min (34 atoms, 288 k-points) to 24 min (68 atoms, 30 k-points, cell with vacuum) on 16 vCPUs (AMD EPYC), summing to 89 min.", "Our DFT code, r²SCAN single point (68 atoms, 25 k-points, spin-polarised, cell with vacuum): 32 min on 32 vCPUs (Intel Xeon).", "Together these used 70 vCPU-hours.", "These runs were for 6 cuts of its faces together."]}}